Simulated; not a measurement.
{"formula": "In2CrTe4", "space_group": "P-3m1", "property": "phonon spectrum", "method": {"name": "harmonic phonons by finite displacements in r²SCAN+rVV10", "program": "The DFT code for the forces and phonopy 4.13 for the interpolation, with our own scripts for the force constants and sums", "known_error": "In our tests on crystals that r²SCAN makes magnetic metals, the highest optical frequency at Γ, without any longitudinal shift, was typically 4% from the measured one and at worst 19% (12 crystals), but it gave a stable ferromagnet (hcp Co) a large imaginary mode in two programs."}, "notes": ["Those differ slightly, which adds to the error of any difference between the runs, and can by itself fail a check.", "The force constants are from frozen waves at 4 distinct wavevectors, on a superlattice that is at least 8 Å across. The softest waves were calculated again with more k-points.", "The electrons are smeared by 0.15 eV, which weakens any anomaly that comes from the Fermi surface.", "The sums over the modes are given whether or not the crystal survives to each temperature, and leave out anharmonicity, thermal expansion, the electrons' part and the spins' part.", "The k-points can move a metal's low modes far: in our tests a denser mesh raised one by half in one metal, and made a large imaginary one real in another.", "An instability that the Fermi surface causes between the calculated wavevectors could be missed, as could a weak one to a uniform strain.", "The Debye temperature is that of a Debye spectrum with the same mean frequency, and can lie far from the usual one, which rests on the sound waves.", "The values leave out spin–orbit coupling.", "The remaining notes are on the crystal's structure and ground state.", "r²SCAN+rVV10 can give a metal moments that are too large, or that the real one lacks, and can choose the wrong order."], "caution": "Some of these results are doubtful; see the notes after them.", "values": {"has_imaginary_modes": false, "highest_frequency_cm-1": 194, "optical_frequencies_at_gamma_cm-1": [20, 20, 20, 20, 60, 85, 85, 99, 133, 142, 142, 143, 143, 166, 191, 191, 192, 194], "frequencies_at_zone_boundary_cm-1": {"A": [11, 11, 12, 12, 23, 23, 23, 53, 86, 86, 102, 133, 142, 142, 143, 143, 165, 191, 191, 192, 194], "M": [35, 38, 43, 46, 55, 58, 64, 77, 84, 102, 120, 121, 144, 145, 148, 156, 159, 181, 182, 186, 187], "L": [37, 37, 42, 47, 55, 60, 62, 77, 83, 103, 119, 124, 144, 145, 148, 156, 159, 181, 181, 186, 187]}, "dispersion_cm-1": {"(ζ, 0, 0)": {"ζ = 0": [0, 0, 0, 20, 20, 20, 20, 60, 85, 85, 99, 133, 142, 142, 143, 143, 166, 191, 191, 192, 194], "ζ = 1/8*": [2, 8, 24, 24, 25, 36, 38, 61, 83, 86, 104, 131, 143, 143, 146, 146, 163, 190, 190, 191, 192], "ζ = 1/4*": [18, 22, 32, 33, 35, 51, 60, 73, 84, 86, 111, 126, 143, 144, 152, 153, 156, 185, 187, 188, 189], "ζ = 3/8*": [29, 37, 39, 40, 45, 53, 68, 82, 85, 94, 117, 122, 144, 145, 150, 155, 157, 182, 184, 187, 188], "ζ = 1/2": [35, 38, 43, 46, 55, 58, 64, 77, 84, 102, 120, 121, 144, 145, 148, 156, 159, 181, 182, 186, 187]}, "(ζ, ζ, 0)": {"ζ = 0": [0, 0, 0, 20, 20, 20, 20, 60, 85, 85, 99, 133, 142, 142, 143, 143, 166, 191, 191, 192, 194], "ζ = 1/6*": [23, 31, 35, 42, 42, 52, 60, 74, 82, 91, 112, 124, 145, 146, 153, 153, 154, 184, 186, 188, 189], "ζ = 1/4*": [36, 38, 48, 56, 60, 61, 65, 78, 82, 98, 117, 120, 147, 149, 149, 154, 154, 181, 181, 186, 187], "ζ = 1/3*": [39, 39, 52, 52, 60, 72, 79, 79, 79, 99, 118, 118, 145, 151, 151, 152, 153, 180, 180, 186, 186], "ζ = 1/2": [35, 38, 43, 46, 55, 58, 64, 77, 84, 102, 120, 121, 144, 145, 148, 156, 159, 181, 182, 186, 187]}, "(0, 0, ζ)": {"ζ = 0": [0, 0, 0, 20, 20, 20, 20, 60, 85, 85, 99, 133, 142, 142, 143, 143, 166, 191, 191, 192, 194], "ζ = 1/8*": [3, 3, 8, 18, 18, 22, 22, 59, 85, 85, 99, 133, 142, 142, 143, 143, 166, 191, 191, 192, 194], "ζ = 1/4*": [6, 6, 16, 16, 16, 23, 23, 57, 85, 85, 100, 133, 142, 142, 143, 143, 166, 191, 191, 192, 194], "ζ = 3/8*": [9, 9, 14, 14, 21, 23, 23, 54, 86, 86, 102, 133, 143, 143, 143, 143, 166, 191, 191, 192, 194], "ζ = 1/2": [11, 11, 12, 12, 23, 23, 23, 53, 86, 86, 102, 133, 142, 142, 143, 143, 165, 191, 191, 192, 194]}}, "density_of_states": {"bin_width_cm-1": 10, "percent_of_modes": [0, 2, 4, 9, 7, 6, 6, 4, 7, 2, 2, 4, 4, 0, 13, 10, 1, 1, 16, 2]}, "mean_frequency_cm-1": 109, "mean_frequency_by_element_cm-1": {"In": 112, "Cr": 152, "Te": 96}, "debye_temperature_of_the_mean_frequency_K": 209, "widest_gap_cm-1": 13, "branch_groups": [{"branches": 12, "range_cm-1": [0, 133], "kinetic_energy_percent": {"Te": 73, "In": 22}}, {"branches": 5, "range_cm-1": [142, 166], "kinetic_energy_percent": {"In": 44, "Te": 42, "Cr": 14}}, {"branches": 4, "range_cm-1": [179, 194], "kinetic_energy_percent": {"Cr": 42, "In": 29, "Te": 29}}], "zero_point_energy_meV_per_atom": 20.2, "vibrational_free_energy_meV_per_atom": {"50 K": 18, "100 K": 10, "200 K": -21, "298 K": -63, "600 K": -236, "1000 K": -527}, "vibrational_entropy_J_per_K_mol_atoms": {"50 K": 9.8, "100 K": 21.2, "200 K": 36.4, "298 K": 46.0, "600 K": 63.1, "1000 K": 75.8}, "isochoric_heat_capacity_J_per_K_mol_atoms": {"50 K": 12.6, "100 K": 19.8, "200 K": 23.4, "298 K": 24.2, "600 K": 24.8, "1000 K": 24.9}, "isochoric_specific_heat_at_298_K_J_per_g_K": 0.214, "mean_on_site_force_constant_N_per_m": {"In": 109, "Cr": 79, "Te": 88}, "rms_displacement_along_one_axis_at_298_K_Å": null, "rms_displacement_along_one_axis_at_0_K_Å": null, "rms_displacement_by_axis_at_298_K_Å": null}, "structure": {"cell": {"a": 4.301, "c": 14.388}, "sites": [["In", "2d", "1/3", "2/3", 0.2885], ["Cr", "1a", 0, 0, 0], ["Te", "2d", "1/3", "2/3", 0.096], ["Te", "2d", "1/3", "2/3", 0.6159]], "relaxed_in": "r²SCAN+rVV10", "starting_structure": "a calculated one, made by putting other elements into a structure from the Materials Project or the Crystallography Open Database and relaxing it with the learned potential PET-OMat"}, "ground_state": {"method": "r²SCAN+rVV10", "program": "dft", "energy_above_hull_meV_per_atom": 38, "magnetic_order": "ferromagnetic", "kind_of_order_is_decided_in_this_method": false}, "notes_on_the_results": {"notes": ["No mode is imaginary at the wavevectors that were calculated. Between them the interpolation dips to 5i cm⁻¹ in a few modes, which is probably its own error.", "The zone's boundary is listed only where a wave doubles the cell. The softest mode there has 52% of its kinetic energy on Te and 48% on In, and moves the atoms mostly perpendicular to c.", "The displacements are unsettled and may be far off, and the sums at 50 to 200 K are less sure than the rest, since they rest on the longest waves, which the interpolation makes too soft.", "The forces are those of its calculated ferromagnetic order at 0 K.", "The dispersion's lines are in the reciprocal axes of the conventional cell, and run from Γ up to the wave that doubles the primitive cell. A point with * is interpolated, which is least sure for the lowest branches, and can make a real mode imaginary. On a superlattice under 10 Å across, a low mode with * can be off by half or more, as one was in our test of HfVGe. Here the interpolation may well make the lowest modes too soft.", "The remaining notes are on the crystal's structure and ground state.", "The magnetic order is undecided, since the lowest states are too close to rank with confidence."]}, "run_times": {"this_property": ["r²SCAN+rVV10 single point, 19 runs (spin-polarised): from 21 s (7 atoms, 576 k-points) to 7.4 min (14 atoms, 288 k-points) on 16 vCPUs, summing to 52 min.", "r²SCAN+rVV10 single point, 6 runs (7 atoms, 576 k-points, spin-polarised): 3.5 to 7.5 min each on 4 vCPUs (Intel Xeon), summing to 32 min.", "r²SCAN+rVV10 single point, 7 runs (14 atoms, spin-polarised): from 7 s (288 k-points) to 15 s (648 k-points) on one H100 GPU, summing to 67 s.", "r²SCAN+rVV10 single point, 2 runs (14 atoms, 648 k-points, spin-polarised): 15 to 29 min each on 16 vCPUs (AMD EPYC).", "phonopy, phonon spectrum and thermal properties from given force constants (7 atoms): 1 s on 4 vCPUs (AMD EPYC).", "phonopy, phonon density of states from given force constants (7 atoms): 2 s on 4 vCPUs (AMD EPYC).", "phonopy, phonon dispersion from given force constants (7 atoms): 1 s on 4 vCPUs (AMD EPYC).", "Together these used 28 vCPU-hours and 67 s of an H100."]}}